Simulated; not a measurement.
{"formula": "Ti2ReHg", "space_group": "P4/mmm", "property": "relaxed structure and formation energy", "method": {"name": "r²SCAN", "program": "our DFT code", "known_error": "On alloys and other crystals with few anions or none in our tests, it missed measured formation enthalpies by 0.05 eV per atom and volumes by 1.5% on average. Its competing phases and elements may have used any of our builds. Put on one zero, their energies agreed within 0.13 meV per atom in nine of ten, but about one magnetic run in fifty ended in another state."}, "notes": ["A learned potential took the relaxation's first steps, and DFT finished it. No distortion of lower symmetry was looked for, except any that an order of spins or orbitals brings, so the crystal may be unstable against one.", "The values with spin–orbit coupling rest on a further run, with no atom moved. All the others leave it out. In our tests on six compounds, our DFT code and VASP differed by 0.01 eV per atom on average in the coupling's effect on the formation energy.", "The hull is built from a list of measured and predicted phases of these elements, in the same method. Most of those were relaxed by a learned potential and then loosely by DFT, which in a few left the potential's cell as it was.", "In our tests the cohesive energies of 22 transition metals missed by 0.4 eV per atom on average, and a compound carries its elements' errors in proportion.", "The states at the Fermi level are averaged over about 0.1 eV."], "values": {"formation_energy_eV_per_atom": -0.325, "energy_above_hull_meV_per_atom": 0, "cohesive_energy_eV_per_atom": 4.67, "band_gap_eV": 0.0, "states_at_fermi_level_per_eV_per_atom": 0.67, "unenhanced_sommerfeld_coefficient_mJ_per_K2_per_mol_of_atoms": 1.59, "density_g_per_cm3": 11.99, "volume_Å3_per_atom": 16.71, "magnetic_order": "none", "formation_energy_with_spin_orbit_eV_per_atom": -0.346, "band_gap_with_spin_orbit_eV": 0.0, "states_at_fermi_level_with_spin_orbit_per_eV_per_atom": 0.68, "dimensions_of_bonding": 3, "is_polar": false, "nearest_neighbours_Å": {"Ti–Re": 2.67, "Ti–Hg": 2.92}, "neighbours": {"Ti": "4 Re at 2.67 Å, 5 Ti (1 at 2.89 and 4 at 3.18 Å) and 4 Hg at 2.92 Å", "Re": "8 Ti at 2.67 Å, 4 Re at 3.18 Å and 2 Hg at 3.30 Å", "Hg": "8 Ti at 2.92 Å, 4 Hg at 3.18 Å and 2 Re at 3.30 Å"}, "lowest_mixture_of_other_formulas": [{"formula": "Ti3Re2Hg", "space_group": "P4/mmm", "share_of_atoms": 0.75, "formation_energy_eV_per_atom": -0.376, "structure_is_from": "OQMD"}, {"formula": "TiHg", "space_group": "P4/mmm", "share_of_atoms": 0.25, "formation_energy_eV_per_atom": -0.124, "structure_is_from": "the Materials Project"}], "energy_above_that_mixture_meV_per_atom": -12}, "structure": {"cell": {"a": 3.184, "c": 6.592}, "sites": [["Ti", "2g", 0, 0, 0.2189], ["Re", "1c", 0.5, 0.5, 0], ["Hg", "1d", 0.5, 0.5, 0.5]], "relaxed_in": "r²SCAN", "before_relaxation": {"source": "a calculated one from the Alexandria database", "space_group": "P4/mmm", "cell": {"a": 3.18, "c": 6.748}, "sites": [["Ti", "2g", 0, 0, 0.2152], ["Re", "1c", 0.5, 0.5, 0], ["Hg", "1d", 0.5, 0.5, 0.5]]}}, "notes_on_the_results": {"notes": ["The formation energy is relative to ω-Ti (lower in r²SCAN than its usual form), hcp Re and solid Hg.", "Learned potentials relaxed some other structures of this formula and put them higher, and DFT didn't calculate them. The nearest is in space group Fm-3m, and is estimated to lie about 180 meV per atom higher.", "The relaxed crystal is itself among the listed phases, one from Alexandria.", "No lower state came from starting with parallel or opposed spins."]}, "run_times": {"relaxation_and_ground_state": ["The learned potential PET-MAD, first guess at the structure, which DFT may not use (4 atoms): 13 s on 4 vCPUs (Intel Xeon).", "Our DFT code, r²SCAN single point, 11 runs: from 5 s (4 atoms, 512 k-points, light settings) to 33 s (8 atoms, 256 k-points, spin-polarised, light settings) on 4 vCPUs (Intel Xeon), summing to 2.8 min.", "Our DFT code, r²SCAN relaxation (4 atoms, 512 k-points, 6 steps): 12 s on 4 vCPUs (Intel Xeon).", "Our DFT code, r²SCAN relaxation (4 atoms, 3,150 k-points, 6 steps): 14 s on 16 vCPUs (Intel Xeon).", "Our DFT code, r²SCAN single point with band energies (4 atoms, 648 k-points, bands at 288 k-points): 19 s on 4 vCPUs (Intel Xeon).", "Our DFT code, r²SCAN single point with density of states (4 atoms, 1,944 k-points): 16 s on 4 vCPUs (Intel Xeon).", "Our DFT code, r²SCAN+SOC single point with density of states (4 atoms, 1,944 k-points): 9 s on 16 vCPUs (AMD EPYC).", "Together these used 21 vCPU-minutes."]}}